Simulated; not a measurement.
{"formula": "BaAg2Al6", "space_group": "P4/mmm", "property": "orbital make-up of the electronic states", "method": {"name": "r²SCAN, with Löwdin's projections of the states", "program": "our DFT code", "known_error": "In our tests on 61 crystals, our DFT code and VASP agreed within 0.05 eV on a centre and 1 point on a share nine times in ten, but another choice of orbitals often changes a share by 10 to 60% of itself, and typically moves a centre by 0.1 eV, or by 0.3 for an early metal's d and 0.7 for a metal's p."}, "notes": ["Our DFT code projects the states on free atoms' orbitals, made orthogonal by Löwdin's method, and our own script averages over energy, so counts and shares are approximate.", "A shell's centre is the mean energy of the middle 80% of its filled states, over all its element's atoms, and its marks are the means around their 10% and 90% points. Its count includes its share of the bonds, so a formally empty shell has one too.", "Energies are from the Fermi level, and states are counted down to −12 eV, or −17 for Ba 5p and Al 3p. A shell may have gaps between its marks, so its centre is a mean and needn't be a level. Weight in a distant band can pull a mark far out, and the centre too.", "Densities of states are of both spins, and are converged to about 5%, except beside narrow peaks and in dips. Those at the Fermi level are averaged over about 0.1 eV, so beside a steep edge they take in its tail.", "The rest of the states lies in shells that aren't named, such as most elements' outer s, or in no orbital, as between the atoms. Most metals' empty p shells aren't projected on, so their neighbours' counts and shares take in part of that weight.", "The empty d shell of Ba is projected on for the shares, and not for the counts.", "The d shell of Ba is wide enough to take in part of the neighbours' states, so its weight at the Fermi level can be too high.", "These states are calculated without spin–orbit coupling, which would split Ba 5p."], "structure": {"cell": {"a": 4.671, "c": 8.454}, "sites": [["Ba", "1a", 0, 0, 0], ["Ag", "2h", 0.5, 0.5, 0.1691], ["Al", "1b", 0, 0, 0.5], ["Al", "1d", 0.5, 0.5, 0.5], ["Al", "4i", 0, 0.5, 0.325]], "relaxed_in": "r²SCAN", "starting_structure": "a calculated one from the Alexandria database"}, "values": {"filled_shells": {"Ba 5p": {"electrons_per_atom": 6.0, "centre_eV": -13.5, "lower_mark_eV": -13.6, "upper_mark_eV": -12.9}, "Ag 4d": {"electrons_per_atom": 9.7, "centre_eV": -5.53, "lower_mark_eV": -6.2, "upper_mark_eV": -4.5}, "Al 3p": {"electrons_per_atom": 2.2, "centre_eV": -3.86, "lower_mark_eV": -8.4, "upper_mark_eV": -0.8}}, "states_at_the_fermi_level_per_eV_per_atom": 0.29, "mean_states_per_eV_per_atom_in_ranges_from_the_fermi_level": {"−1.5 to 0 eV": 0.4, "−0.3 to 0 eV": 0.29, "0 to 0.3 eV": 0.35, "0 to 1.5 eV": 0.34}, "shares_at_the_fermi_level_percent": {"Al 3p": 49, "Ba 5d": 16, "Ag 4d": 4, "the rest": 31}, "states_at_the_fermi_level_per_eV_per_atom_of_its_element": {"Ba 5d": 0.43, "Ag 4d": 0.053, "Al 3p": 0.22}}, "ground_state": {"method": "r²SCAN", "program": "our DFT code", "energy_above_hull_meV_per_atom": 76, "magnetic_order": "none"}, "notes_on_the_results": {"notes": ["Within 1.5 eV of the Fermi level the density of states, per eV and atom and averaged over about 0.1 eV, is highest (0.56) at the upper end of that range. Within 1.5 eV of the Fermi level it is lowest (0.26) at +0.60 eV."]}, "run_times": {"this_property": ["Our DFT code, r²SCAN single point with density of states, 2 runs (9 atoms, 320 k-points, 1,568-point k-mesh for the density of states): 11 s each on 16 vCPUs (AMD EPYC).", "Of these, the runs added for the analysis of the shells (methods run: r²SCAN) used 2.9 vCPU-minutes.", "Of these, the runs added for the analysis of the Fermi level (methods run: r²SCAN) used 2.9 vCPU-minutes.", "A calculation may also rest on runs that weren't added for it."]}}